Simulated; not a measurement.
{"formula": "BaSrS2", "space_group": "P4/mmm", "property": "electric field gradients and quadrupole couplings", "method": {"name": "r²SCAN+rVV10", "program": "dft", "known_error": "In our tests on 74 crystals, 83 quadrupole couplings of various elements lay typically 10% from the measured ones, and within 25% four times in five, though small ones can be far off."}, "notes": ["The gradients are for atoms at rest. Vzz is the tensor's principal value of largest size. A coupling is the size of eQVzz/h, for the isotope's tabulated quadrupole moment Q (Stone, IAEA, INDC(NDS)-0833, 2021). A site's number counts its element's sites in the structure's order.", "The remaining notes are on the crystal's structure and ground state.", "The gap in r²SCAN+rVV10 is typically 20 to 30% too narrow, by our tests."], "caution": "The crystal's structure or ground state is in some doubt; see the notes after the results.", "structure": {"cell": {"a": 4.401, "c": 6.221}, "sites": [["Ba", "1a", 0, 0, 0], ["Sr", "1d", 0.5, 0.5, 0.5], ["S", "1b", 0, 0, 0.5], ["S", "1c", 0.5, 0.5, 0]], "relaxed_in": "r²SCAN+rVV10", "starting_structure": "a calculated one from the Open Quantum Materials Database"}, "values": {"sites": {"Ba": {"Vzz_1e21_V_per_m2": 0.0}, "Sr": {"Vzz_1e21_V_per_m2": -0.111, "asymmetry": 0.0, "isotope": "87Sr", "quadrupole_coupling_size_MHz": 0.817, "highest_NQR_line_MHz": 0.136}, "S1": {"Vzz_1e21_V_per_m2": -2.96, "asymmetry": 0.0, "Vzz_axis": "along c (towards a neighbouring Ba)", "isotope": "33S", "quadrupole_coupling_size_MHz": 4.96, "highest_NQR_line_MHz": 2.48}, "S2": {"Vzz_1e21_V_per_m2": 2.92, "asymmetry": 0.0, "Vzz_axis": "along c (towards a neighbouring Sr)", "isotope": "33S", "quadrupole_coupling_size_MHz": 4.91, "highest_NQR_line_MHz": 2.45}}}, "ground_state": {"method": "r²SCAN+rVV10", "program": "dft", "energy_above_hull_meV_per_atom": 36, "magnetic_order": "none"}, "notes_on_the_results": {"notes": ["By Löwdin's projections, S1's p orbital along the axis of Vzz holds 1.62 electrons, and the two across it 1.62 each on average; S2's p orbital along the axis of Vzz holds 1.61 electrons, and the two across it 1.61 each on average. These counts move charge from anions to cations, so they compare only between sites with like neighbours, and to about 0.03 electron. In our tests an imbalance of under 0.2 electron followed the gradient poorly.", "At Ba, Vzz is under 0.005 in size, and is counted as zero.", "The remaining notes are on the crystal's structure and ground state.", "Another structure of this formula, one from Alexandria in space group R-3m, lies 23 meV per atom below the crystal."]}, "run_times": {"this_property": ["r²SCAN+rVV10 single point with electric field gradients (4 atoms, 294 k-points): 8 s on 4 vCPUs (Intel Xeon).", "r²SCAN+rVV10 single point (4 atoms, 294 k-points): 9 s on 4 vCPUs (Intel Xeon).", "Together these used 68 vCPU-seconds."]}}